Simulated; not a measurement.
{"formula": "AgMoO2(AsO4)", "space_group": "P2_12_12_1", "property": "electric field gradients and quadrupole couplings", "method": {"name": "r²SCAN", "program": "dft", "known_error": "In our tests on 74 crystals, 83 quadrupole couplings of various elements lay typically 10% from the measured ones, and within 25% four times in five, though small ones can be far off."}, "notes": ["The gradients are for atoms at rest. Vzz is the tensor's principal value of largest size. A coupling is the size of eQVzz/h, for the isotope's tabulated quadrupole moment Q (Stone, IAEA, INDC(NDS)-0833, 2021). A site's number counts its element's sites in the structure's order.", "The remaining notes are on the crystal's structure and ground state.", "r²SCAN puts Cu's and Ag's filled d levels too high, so such a compound's gap is typically 0.8 to 1.5 eV too narrow, and can close."], "structure": {"cell": {"a": 6.547, "b": 7.494, "c": 10.044}, "sites": [["Ag", "4a", 0.0154, 0.1459, 0.5059], ["Mo", "4a", 0.2376, 0.7036, 0.3191], ["As", "4a", 0.2444, 0.7084, 0.6606], ["O", "4a", 0.0374, 0.8436, 0.6665], ["O", "4a", 0.0541, 0.1482, 0.1681], ["O", "4a", 0.2294, 0.9114, 0.3887], ["O", "4a", 0.2484, 0.4107, 0.02], ["O", "4a", 0.2405, 0.7483, 0.1491], ["O", "4a", 0.2487, 0.5827, 0.7985]], "relaxed_in": "r²SCAN", "starting_structure": "a calculated one from the Materials Project"}, "values": {"sites": {"Ag": {"Vzz_1e21_V_per_m2": -5.93, "asymmetry": 0.4}, "Mo": {"Vzz_1e21_V_per_m2": -7.47, "asymmetry": 0.7, "isotope": "95Mo", "quadrupole_coupling_size_MHz": 3.98, "highest_NQR_line_MHz": 1.1}, "As": {"Vzz_1e21_V_per_m2": -4.97, "asymmetry": 0.23, "Vzz_axis": "along c", "isotope": "75As", "quadrupole_coupling_size_MHz": 37.4, "highest_NQR_line_MHz": 18.9}, "O1": {"Vzz_1e21_V_per_m2": 13.0, "asymmetry": 0.33, "isotope": "17O", "quadrupole_coupling_size_MHz": 8.05, "highest_NQR_line_MHz": 2.37}, "O2": {"Vzz_1e21_V_per_m2": 12.6, "asymmetry": 0.28, "isotope": "17O", "quadrupole_coupling_size_MHz": 7.79, "highest_NQR_line_MHz": 2.3}, "O3": {"Vzz_1e21_V_per_m2": 6.06, "asymmetry": 0.39, "isotope": "17O", "quadrupole_coupling_size_MHz": 3.75, "highest_NQR_line_MHz": 1.1}, "O4": {"Vzz_1e21_V_per_m2": 13.1, "asymmetry": 0.24, "isotope": "17O", "quadrupole_coupling_size_MHz": 8.09, "highest_NQR_line_MHz": 2.4}, "O5": {"Vzz_1e21_V_per_m2": 4.73, "asymmetry": 0.66, "isotope": "17O", "quadrupole_coupling_size_MHz": 2.93, "highest_NQR_line_MHz": 0.819}, "O6": {"Vzz_1e21_V_per_m2": 12.9, "asymmetry": 0.28, "isotope": "17O", "quadrupole_coupling_size_MHz": 8.01, "highest_NQR_line_MHz": 2.37}}}, "ground_state": {"method": "r²SCAN", "program": "dft", "energy_above_hull_meV_per_atom": 0, "magnetic_order": "none"}, "notes_on_the_results": {"notes": ["By Löwdin's projections, As's p orbital along the axis of Vzz holds 0.66 electrons, and the two across it 0.66 each on average. These counts move charge from anions to cations, so they compare only between sites with like neighbours, and to about 0.03 electron. In our tests an imbalance of under 0.2 electron followed the gradient poorly."]}, "run_times": {"this_property": ["r²SCAN single point with electric field gradients (36 atoms, 80 k-points): 23 s on 16 vCPUs (AMD EPYC).", "r²SCAN single point (36 atoms, 80 k-points): 45 s on 16 vCPUs (Intel Xeon).", "Together these used 18 vCPU-minutes."]}}